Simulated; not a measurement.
{"formula": "C18H17BrN2O2", "space_group": "P2_1", "property": "Bader charges", "method": {"name": "r²SCAN+rVV10, with Bader's analysis of the density", "program": "our DFT code", "known_error": "In our tests on over 100 crystals, our DFT code's and VASP's mean charges of an element differed by 0.01 e in the median, and by about 0.3 e at most, in perchlorates, where our DFT code's match a calculation with all the electrons."}, "notes": ["Sites are numbered by element in the order of the structure's list, and are given only where an element's atoms differ by 0.05 e or more.", "A Bader charge is not an oxidation state: in a salt it's usually smaller, and in an alloy it also counts how the atoms share the space.", "Our own script averages the atoms' charges, and gives any maximum of the density on a bond between two like atoms of a non-metal or metalloid to those atoms.", "The remaining notes are on the crystal's structure and ground state.", "In a crystal of molecules, the gap in r²SCAN+rVV10 was typically 35 to 45% narrower than by G₀W₀ in our tests."], "structure": {"cell": {"a": 4.398, "b": 9.325, "c": 18.249, "beta": 94.63}, "sites": [["C", "2a", 0.0085, 0, 0.05], ["C", "2a", 0.0185, 0.5613, 0.8814], ["C", "2a", 0.1349, 0.9256, 0.5748], ["C", "2a", 0.1155, 0.5115, 0.6984], ["C", "2a", 0.1635, 0.005, 0.1861], ["C", "2a", 0.1595, 0.553, 0.0121], ["C", "2a", 0.1439, 0.2068, 0.8193], ["C", "2a", 0.1619, 0.3121, 0.7659], ["C", "2a", 0.2158, 0.6771, 0.8754], ["C", "2a", 0.2455, 0.3849, 0.5289], ["C", "2a", 0.2985, 0.0794, 0.8102], ["C", "2a", 0.3056, 0.4233, 0.6625], ["C", "2a", 0.3587, 0.6671, 0.0056], ["C", "2a", 0.3365, 0.294, 0.7043], ["C", "2a", 0.3861, 0.7291, 0.937], ["C", "2a", 0.4414, 0.4575, 0.592], ["C", "2a", 0.4655, 0.0608, 0.7487], ["C", "2a", 0.4914, 0.1647, 0.6957], ["H", "2a", -0.0719, 0.4739, 0.3742], ["H", "2a", 0.0108, 0.2218, 0.8662], ["H", "2a", 0.0766, 0.5792, 0.4987], ["H", "2a", 0.0341, 0.6178, 0.6838], ["H", "2a", 0.1341, 0.505, 0.0654], ["H", "2a", 0.1654, 0.9117, 0.0446], ["H", "2a", 0.3687, -0.0425, 0.5669], ["H", "2a", 0.1246, 0.8095, 0.5791], ["H", "2a", 0.2991, 0.0902, 0.2137], ["H", "2a", 0.2376, 0.726, 0.8221], ["H", "2a", 0.3233, 0.9224, 0.1709], ["H", "2a", 0.286, -0.0066, 0.8497], ["H", "2a", 0.3311, 0.9086, 0.4077], ["H", "2a", 0.3788, 0.6464, 0.3514], ["H", "2a", 0.4248, 0.1388, 0.4539], ["H", "2a", 0.4942, 0.7071, 0.0535], ["H", "2a", 0.4566, 0.3173, 0.0682], ["O", "2a", 0.2536, 0.2525, 0.5218], ["O", "2a", 0.4526, 0.6081, 0.5855], ["N", "2a", 0.0275, 0.4447, 0.7604], ["N", "2a", 0.07, 0.4729, 0.4864], ["Br", "2a", 0.3475, 0.3789, 0.2639]], "relaxed_in": "r²SCAN+rVV10", "starting_structure": "a measured one from the Crystallography Open Database"}, "values": {"mean_charges_e": {"C": 0.18, "H": 0.12, "O": -1.23, "N": -1.33, "Br": -0.12}, "charges_of_unlike_sites_e": {"C1": -0.04, "C2": -0.02, "C3": 0.34, "C4": 0.38, "C5": 0.38, "C6": -0.05, "C7": -0.01, "C8": 0.41, "C9": -0.05, "C10": 1.53, "C11": 0.01, "C12": 0.0, "C13": -0.05, "C14": -0.01, "C15": -0.04, "C16": 0.57, "C17": -0.12, "C18": 0.03, "H1": 0.05, "H2": 0.06, "H3": 0.48, "H4": 0.11, "H5": 0.04, "H6": 0.05, "H7": 0.03, "H8": 0.09, "H9": 0.06, "H10": 0.05, "H11": 0.05, "H12": 0.06, "H13": 0.05, "H14": 0.08, "H15": 0.62, "H16": 0.05, "H17": 0.05, "O1": -1.28, "O2": -1.18}, "mean_basin_volumes_Å3": {"C": 9.8, "H": 6.0, "O": 17.3, "N": 12.1, "Br": 35.6}}, "ground_state": {"method": "r²SCAN+rVV10", "program": "our DFT code", "energy_above_hull_meV_per_atom": 209, "magnetic_order": "none"}, "notes_on_the_results": {"notes": ["The remaining notes are on the crystal's structure and ground state.", "Its volume ends 6% smaller than in the measured structure from which it began. The calculation leaves out thermal and zero-point expansion."]}, "run_times": {"this_property": ["Our DFT code, r²SCAN+rVV10 single point with Bader charges (80 atoms, 48 k-points): 76 s on 16 vCPUs (Intel Xeon)."]}}